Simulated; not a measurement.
{"formula": "ZrAuGa", "space_group": "P-6m2", "property": "plasma frequency and Fermi velocity", "method": {"name": "r²SCAN", "program": "The DFT code and BoltzTraP2 26.3.1", "known_error": "In our tests on 28 metals, its plasma frequencies missed the measured ones by 13% in the median and were mostly too high, most of all in the magnets Fe and FeSn, at 1.7 and 2.6 times the measured."}, "notes": ["BoltzTraP2 interpolated the bands from 162 irreducible k-points. The sums over the Fermi surface are at 300 K, without spin–orbit coupling. The plasma frequency is Drude's, unscreened. All electrons are taken to have one mean free path λ, which isn't calculated. Correlations that make electrons heavier are left out."], "caution": "The crystal's structure or ground state is in some doubt; see the notes after the results.", "values": {"plasma_frequency_eV": 2.28, "rms_fermi_velocity_1e5_m_per_s": 3.23, "resistivity_times_mean_free_path_1e-16_ohm_m2": 40.0, "lowest_plasma_frequency_eV": 1.94, "highest_plasma_frequency_eV": 2.44, "resistivity_times_mean_free_path_along_best_axis_1e-16_ohm_m2": 36.9, "resistivity_times_mean_free_path_along_worst_axis_1e-16_ohm_m2": 41.7}, "structure": {"cell": {"a": 4.344, "c": 6.796}, "sites": [["Zr", "1a", 0, 0, 0], ["Zr", "1b", 0, 0, 0.5], ["Au", "2h", "1/3", "2/3", 0.2119], ["Ga", "2i", "2/3", "1/3", 0.2888]], "relaxed_in": "r²SCAN", "starting_structure": "a calculated one from the Materials Project"}, "ground_state": {"method": "r²SCAN", "program": "dft", "energy_above_hull_meV_per_atom": 0, "magnetic_order": "none"}, "notes_on_the_results": {"notes": ["The plasma frequency is 2.44 eV in the ab plane and 1.94 along c, with a root mean square of 2.28.", "The resistivity times λ is 41.7 × 10⁻¹⁶ Ω m² in the ab plane and 36.9 along c, with a harmonic mean of 40.0.", "The remaining notes are on the crystal's structure and ground state.", "Learned potentials relaxed some other structures of this formula and put them higher, and DFT didn't calculate them, so one may still be lower."]}, "run_times": {"this_property": ["r²SCAN single point with band energies, 3 runs (6 atoms, 486 k-points): from 23 s (bands at 320 k-points) to 36 s (bands at 162 k-points) on 4 vCPUs, summing to 83 s.", "BoltzTraP2, band interpolation and Boltzmann transport, 2 runs (6 atoms, 3 bands): 3 s (64 irreducible k-points) and 4 s (162 irreducible k-points) on 4 vCPUs (Intel Xeon).", "Together these used 6.0 vCPU-minutes."]}}